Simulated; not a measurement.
{"formula": "FeSbSe", "space_group": "Pmn2_1", "property": "relaxed structure and formation energy", "method": {"name": "r²SCAN", "program": "dft", "known_error": "On magnetic metals in our tests, it missed measured formation enthalpies by 0.08 eV per atom and volumes by 2% on average. Its competing phases and elements may have used any of our builds. Put on one zero, their energies agreed within 0.13 meV per atom in nine of ten, but about one magnetic run in fifty ended in another state."}, "notes": ["A learned potential took the relaxation's first steps, and DFT finished it. No distortion of lower symmetry was looked for, except any that an order of spins or orbitals brings, so the crystal may be unstable against one.", "The values with spin–orbit coupling rest on a further run, with no atom moved and the spins started along c. All the others leave it out.", "The hull is built from a list of measured and predicted phases of these elements, in the same method. Most of those were relaxed by a learned potential and then loosely by DFT, which in a few left the potential's cell as it was.", "In our tests the cohesive energies of 22 transition metals missed by 0.4 eV per atom on average, and a compound carries its elements' errors in proportion.", "r²SCAN can give a metal moments that are too large, or that the real one lacks, and can choose the wrong order."], "caution": "Some of these results are doubtful; see the notes after them.", "values": {"formation_energy_eV_per_atom": -0.146, "energy_above_hull_meV_per_atom": 128, "cohesive_energy_eV_per_atom": 3.39, "band_gap_eV": 0.0, "states_at_fermi_level_per_eV_per_atom": 0.05, "unenhanced_sommerfeld_coefficient_mJ_per_K2_per_mol_of_atoms": 0.12, "density_g_per_cm3": 7.53, "volume_Å3_per_atom": 18.85, "magnetic_order": "antiferromagnetic", "kind_of_order_is_decided_in_this_method": true, "net_moment_μB_per_formula_unit": 0.0, "formation_energy_with_spin_orbit_eV_per_atom": -0.144, "band_gap_with_spin_orbit_eV": 0.0, "states_at_fermi_level_with_spin_orbit_per_eV_per_atom": 0.06, "dimensions_of_bonding": 3, "is_polar": true, "nearest_neighbours_Å": {"Fe–Se": 2.43, "Fe–Sb": 2.51}, "neighbours": {"Fe": "3 Se at 2.43 Å and 3 Sb (1 at 2.51 and 2 at 2.57 Å)", "Sb": "3 Fe (1 at 2.51 and 2 at 2.57 Å) and 1 Se at 2.70 Å [4 more Se at 3.43 to 3.46 Å]", "Se": "3 Fe at 2.43 Å and 1 Sb at 2.70 Å [SeFe₃Sb tetrahedron, angles 92 to 123°]"}, "shortest_distances_of_other_pairs_Å": {"Fe–Fe": 3.51, "Sb–Sb": 3.51}, "lowest_mixture_of_other_formulas": [{"formula": "FeSe", "space_group": "P4/nmm", "share_of_atoms": 0.667, "formation_energy_eV_per_atom": -0.411, "structure_is_from": "the Materials Project"}, {"formula": "Sb", "share_of_atoms": 0.333}], "energy_above_that_mixture_meV_per_atom": 128}, "measured": ["Measured on FeSbSe (arsenopyrite type, P21/c): density 7.65 g/cm³ (298 K, X-ray density)."], "structure": {"cell": {"a": 3.51, "b": 5.235, "c": 6.156}, "sites": [["Fe", "2a", 0, 0.229, 0], ["Sb", "2a", 0, 0.4525, 0.361], ["Se", "2a", 0, 0.0509, 0.6359]], "relaxed_in": "r²SCAN", "before_relaxation": {"source": "a calculated one from the Open Quantum Materials Database", "space_group": "Pmn2_1", "cell": {"a": 3.433, "b": 5.296, "c": 6.134}, "sites": [["Fe", "2a", 0, 0.2261, 0], ["Sb", "2a", 0, 0.4531, 0.3586], ["Se", "2a", 0, 0.052, 0.6407]]}}, "notes_on_the_results": {"notes": ["The states at the Fermi level are averaged over about 0.1 eV. Its bands overlap so little that this average may be what gives it most of them, so they and the Sommerfeld coefficient are only rough.", "Through its 3 Se, Fe shares corners with 6 Fe (Fe–Se–Fe 92 to 123°). That count leaves out Sb.", "The formation energy is relative to ferromagnetic bcc Fe, rhombohedral Sb and trigonal Se.", "Another structure of this formula, one from the Materials Project in space group P2_1/c, lies 9 meV per atom above the crystal.", "Any gap is under 0.05 eV, as the valence and conduction bands touch or nearly do. They are at most 0.02 eV apart.", "With spin–orbit coupling it has no gap, as the valence and conduction bands overlap by at least 0.04 eV.", "Its bands, in r²SCAN, touch or overlap only slightly, and that functional can close a real gap."]}, "run_times": {"relaxation_and_ground_state": ["The learned potential PET-OMat, first guess at the structure, which DFT may not use (6 atoms): 14 s on 4 vCPUs (Intel Xeon).", "r²SCAN single point, 11 runs (6 atoms): from 16 s (400 k-points, light settings) to 97 s (324 k-points, spin-polarised) on 4 vCPUs (Intel Xeon), summing to 8.1 min.", "r²SCAN single point, 14 runs (spin-polarised): from 6 s (12 atoms, 210 k-points, light settings) to 50 s (24 atoms, 100 k-points, light settings) on 16 vCPUs, summing to 5.0 min.", "r²SCAN relaxation, 4 runs (6 atoms, spin-polarised): from 11 s (324 k-points, 6 steps) to 50 s (280 k-points, 9 steps) on 16 vCPUs, summing to 2.1 min.", "r²SCAN single point with band energies, 2 runs (6 atoms, 324 k-points, spin-polarised): 21 s (bands at 63 k-points) and 32 s (bands at 296 k-points) on 16 vCPUs (Intel Xeon).", "r²SCAN single point with band energies (6 atoms, 324 k-points, bands at 15 k-points, spin-polarised): 53 s on 4 vCPUs (Intel Xeon).", "r²SCAN single point with density of states (6 atoms, 192 k-points, 1,536-point k-mesh for the density of states, spin-polarised): 25 s on 16 vCPUs (AMD EPYC).", "r²SCAN+SOC single point with density of states (6 atoms, 192 k-points, 1,536-point k-mesh for the density of states): 3.6 min on 16 vCPUs (Intel Xeon).", "r²SCAN+SOC single point with band energies (6 atoms, 192 k-points, bands at 13 k-points): 28 s on 16 vCPUs (Intel Xeon).", "Together these used 3.9 vCPU-hours."]}}